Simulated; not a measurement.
{"formula": "Ba2Ga3Bi2", "space_group": "C2/m", "property": "Bader charges", "method": {"name": "r²SCAN+rVV10, with Bader's analysis of the density", "program": "our DFT code", "known_error": "In our tests on over 100 crystals, our DFT code's and VASP's mean charges of an element differed by 0.01 e in the median, and by about 0.3 e at most, in perchlorates, where our DFT code's match a calculation with all the electrons."}, "notes": ["A Bader charge is not an oxidation state: in a salt it's usually smaller, and in an alloy it also counts how the atoms share the space.", "Our own script averages the atoms' charges, and gives any maximum of the density on a bond between two like atoms of a non-metal or metalloid to those atoms.", "Electrons between the atoms, as in an electride, count as an atom's unless the density has a maximum there.", "The values leave out spin–orbit coupling."], "structure": {"cell": {"a": 12.985, "b": 4.718, "c": 7.115, "beta": 93.03}, "sites": [["Ba", "4i", 0.3539, 0, 0.2821], ["Ga", "2a", 0, 0, 0], ["Ga", "4i", 0.0507, 0, 0.3516], ["Bi", "4i", 0.3564, 0, 0.7866]], "relaxed_in": "r²SCAN+rVV10", "starting_structure": "a calculated one from the Alexandria database"}, "values": {"mean_charges_e": {"Ba": 1.24, "Ga": -0.25, "Bi": -0.87}, "mean_basin_volumes_Å3": {"Ba": 29.2, "Ga": 24.7, "Bi": 42.5}}, "ground_state": {"method": "r²SCAN+rVV10", "program": "our DFT code", "energy_above_hull_meV_per_atom": 88, "magnetic_order": "none"}, "run_times": {"this_property": ["Our DFT code, r²SCAN+rVV10 single point with Bader charges (7 atoms, 480 k-points): 10 s on 16 vCPUs (AMD EPYC)."]}}